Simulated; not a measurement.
{"formula": "Ba3V4O13", "space_group": "C2/c", "property": "the electronic and static permittivities, Born charges and optical vibrations at Γ", "method": {"name": "the dielectric response, starting from the crystal as relaxed in r²SCAN+D4", "program": "our DFT code", "run_in": "r²SCAN+D4", "as_run": ["Our DFT code calculated the response to a field by perturbation theory in r²SCAN, and the vibrations at Γ from displacements in r²SCAN+D4, for the relaxed crystal."], "by_quantity": ["birefringence: r²SCAN, of the electrons alone, at long wavelengths; in size", "electronic permittivity: r²SCAN", "refractive index: r²SCAN, of the electrons alone, at long wavelengths"], "in_general": "Perturbation theory gives the electronic permittivity and, except in most magnets, the Born charges. Where it can't take the ground state's functional, another stands in. Harmonic vibrations give the ions' part. Against measurements, r²SCAN's electronic permittivity was typically 5% off (HSE06's 2%), at worst 31% high or 66% low, and the top frequency 3%. Across 120 crystals, r²SCAN's static permittivity was typically 4% off below 20, and 21% above. Our DFT code gives the electrons' response and force constants. A repeat uses VASP. Our own scripts take slopes where runs give only forces or Berry phases, impose symmetry and sum rules, find the modes, and apply Gonze and Lee's formulas."}, "notes": ["Our DFT code calculated the response to a field by perturbation theory in r²SCAN, and the vibrations at Γ from displacements in r²SCAN+D4, for the relaxed crystal."], "values": {"electronic_permittivity": "3.35 (in r²SCAN)", "static_permittivity": 9.6, "refractive_index": "1.829 (in r²SCAN)", "birefringence": "0.055 (in r²SCAN)", "lowest_optical_vibration_at_Γ_in_cm⁻¹": 50, "highest_vibration_at_Γ_without_the_longitudinal_shift_in_cm⁻¹": 972, "highest_vibration_at_Γ_with_the_longitudinal_shift_in_cm⁻¹": 990}, "structure": {"cell": {"a": 15.947, "b": 8.848, "c": 10.194, "beta": 112.05}, "sites": [["Ba", "4e", 0, 0.1011, 0.25], ["Ba", "8f", 0.2034, 0.1698, 0.6912], ["V", "8f", 0.0909, 0.1926, -0.0004], ["V", "8f", 0.1114, 0.4779, 0.3663], ["O", "4e", 0, 0.425, 0.25], ["O", "8f", 0.0199, 0.1591, 0.5465], ["O", "8f", 0.1126, 0.3931, -0.0022], ["O", "8f", 0.1304, 0.0951, 0.8932], ["O", "8f", 0.1441, 0.1368, 0.1686], ["O", "8f", 0.1622, 0.3184, 0.4363], ["O", "8f", 0.1671, 0.4495, 0.7744]], "relaxed_in": "r²SCAN+D4", "starting_structure": "a measured one from the Crystallography Open Database"}, "notes_on_the_results": {"notes": ["Electronic permittivity ε∞, with the ions held: 3.43 along b, and from 3.23 to 3.37 in the plane of a and c, with a mean of 3.35. Well below the gap and above the vibrations, the mean gives a refractive index of 1.829, and the birefringence is 0.055.", "Born charges in e, as means over directions, with their range over an element's sites: Ba +2.70 to +3.03, V +3.32 to +3.72, O −2.09 to −1.53.", "Static permittivity, with the ions free and the cell held: 9.98 along b, and from 8.87 to 10.0 in the plane of a and c, with a mean of 9.63. Of the 6.28 that the ions add to the mean, 0.83 comes from the vibration at 54 cm⁻¹ (kinetic energy 56% O, 24% Ba and 20% V), 0.61 from that at 138 cm⁻¹ (41% Ba, 35% O and 24% V) and 0.59 from that at 120 cm⁻¹ (64% Ba and 27% O). The polar vibrations' mean frequency, weighted by what each adds and taken over inverse squares, is 97 cm⁻¹.", "Optical vibrations at Γ, without the longitudinal shift, run from 50 to 972 cm⁻¹, and number 117. The lowest one's kinetic energy is 62% O, 22% V and 15% Ba, and the highest one's 78% O and 22% V. With the field that a long polar wave brings, the highest frequency in any direction is 990 cm⁻¹, and that vibration's kinetic energy is 73% O and 27% V."]}, "run_times": {"this_calculation": ["Our DFT code, r²SCAN+D4 finite-difference Γ-point phonons with their ground state (40 atoms, 18 k-points): 12 min on 16 vCPUs (AMD EPYC).", "Our DFT code, r²SCAN DFPT permittivity and Born charges with their ground state (40 atoms, 18 k-points, further k-points of its own for the field's response): 25 s on 16 vCPUs (AMD EPYC).", "Together these used 3.2 vCPU-hours."]}}